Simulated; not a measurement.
{"formula": "Cu4Zn2Ga3", "space_group": "C2/m", "property": "relaxed structure and formation energy", "method": {"name": "r²SCAN", "program": "dft", "known_error": "On alloys and other crystals with few anions or none in our tests, it missed measured formation enthalpies by 0.05 eV per atom and volumes by 1.5% on average. Its competing phases and elements may have used any of our builds. Put on one zero, their energies agreed within 0.13 meV per atom in nine of ten, but about one magnetic run in fifty ended in another state."}, "notes": ["The hull is built from a list of measured and predicted phases of these elements, in the same method. Most of those were relaxed by a learned potential and then loosely by DFT, which in a few left the potential's cell as it was.", "In our tests the cohesive energies of 22 transition metals missed by 0.4 eV per atom on average, and a compound carries its elements' errors in proportion.", "The states at the Fermi level are averaged over about 0.1 eV.", "A label such as Cu1 counts that element's sites, in the structure's order.", "The formation energy is relative to fcc Cu, hcp Zn and α-Ga.", "Our list of phases has no other structure of this formula, so none was compared."], "structure": {"cell": {"a": 8.337, "b": 3.979, "c": 7.748, "beta": 90.45}, "sites": [["Cu", "4i", 0.0807, 0, 0.6295], ["Cu", "4i", 0.2786, 0, 0.8894], ["Zn", "4i", 0.4014, 0, 0.1837], ["Ga", "2a", 0, 0, 0], ["Ga", "4i", 0.3658, 0, 0.582]], "relaxed_in": "r²SCAN", "before_relaxation": {"source": "a calculated one from the Alexandria database", "space_group": "C2/m", "cell": {"a": 8.487, "b": 4.018, "c": 7.905, "beta": 91.14}, "sites": [["Cu", "4i", 0.0813, 0, 0.6277], ["Cu", "4i", 0.2798, 0, 0.8898], ["Zn", "4i", 0.3977, 0, 0.1857], ["Ga", "2a", 0, 0, 0], ["Ga", "4i", 0.3656, 0, 0.5835]]}}, "values": {"formation_energy_eV_per_atom": -0.001, "energy_above_hull_meV_per_atom": 120, "cohesive_energy_eV_per_atom": 3.01, "band_gap_eV": 0.0, "states_at_fermi_level_per_eV_per_atom": 0.27, "unenhanced_sommerfeld_coefficient_mJ_per_K2_per_mol_of_atoms": 0.63, "density_g_per_cm3": 7.68, "volume_Å3_per_atom": 14.28, "magnetic_order": "none", "dimensions_of_bonding": 3, "is_polar": false, "nearest_neighbours_Å": {"Cu–Cu": 2.41, "Cu–Ga": 2.41, "Cu–Zn": 2.46}, "neighbours": {"Cu1": "2 Cu at 2.41 and 2.59 Å, 6 Ga at 2.41 to 2.95 Å and 2 Zn at 2.46 Å", "Cu2": "4 Ga (1 at 2.48, 1 at 2.50 and 2 at 2.84 Å), 4 Zn (1 at 2.49, 2 at 2.55 and 1 at 2.73 Å) and 3 Cu (1 at 2.59 and 2 at 2.67 Å)", "Zn": "6 Cu at 2.46 to 2.73 Å and 4 Ga (2 at 2.58, 1 at 2.65 and 1 at 3.10 Å)", "Ga1": "8 Cu (2 at 2.48, 4 at 2.84 and 2 at 2.95 Å) and 4 Zn at 2.58 Å", "Ga2": "6 Cu at 2.41 to 2.70 Å, 3 Ga (1 at 2.58 and 2 at 3.04 Å) and 2 Zn at 2.65 and 3.10 Å"}, "shortest_distances_of_other_pairs_Å": {"Zn–Zn": 3.3}, "lowest_mixture_of_other_formulas": [{"formula": "Cu2ZnGa2", "space_group": "P-3m1", "share_of_atoms": 0.576, "formation_energy_eV_per_atom": -0.12, "structure_is_by_analogy": true}, {"formula": "Cu10Ga7", "space_group": "C2/m", "share_of_atoms": 0.25, "formation_energy_eV_per_atom": -0.121, "structure_is_by_analogy": true}, {"formula": "Cu5Zn8", "space_group": "I-43m", "share_of_atoms": 0.174, "formation_energy_eV_per_atom": -0.126, "structure_is_from": "the Materials Project"}], "energy_above_that_mixture_meV_per_atom": 120}, "notes_on_the_results": {"notes": ["DFT reaches this structure both by itself and after a learned potential has taken the relaxation's first steps. No distortion of lower symmetry was looked for, except any that an order of spins or orbitals brings, so the crystal may be unstable against one.", "No lower state came from starting with parallel spins."]}, "run_times": {"relaxation_and_ground_state": ["The learned potential PET-MAD, first guess at the structure, which DFT may not use (9 atoms): 12 s on 4 vCPUs (AMD EPYC).", "r²SCAN single point, 3 runs (9 atoms): from 8 s (288 k-points, light settings) to 16 s (72 k-points, spin-polarised) on 4 vCPUs, summing to 33 s.", "r²SCAN single point, 3 runs (9 atoms): from 6 s (288 k-points, spin-polarised, light settings) to 9 s (800 k-points) on 16 vCPUs (AMD EPYC), summing to 21 s.", "r²SCAN relaxation, 4 runs (9 atoms): from 8 s (120 k-points, 7 steps) to 30 s (320 k-points, 12 steps) on 16 vCPUs, summing to 86 s.", "r²SCAN relaxation (9 atoms, 120 k-points, 2 steps): 8 s on 4 vCPUs (AMD EPYC).", "r²SCAN single point with band energies (9 atoms, 360 k-points, bands at 451 k-points): 11 s on 16 vCPUs (AMD EPYC).", "Together these used 35 vCPU-minutes."]}}